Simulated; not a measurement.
{"formula": "CeAgPa2O8", "space_group": "F222", "property": "relaxed structure and formation energy", "method": {"name": "r²SCAN", "program": "dft", "known_error": "On compounds of Pa to Cm in our tests, with or without rVV10, it missed over 50 measured formation enthalpies by 0.07 to 0.08 eV per atom and 147 volumes by 2.2% on average. Its competing phases and elements may have used any of our builds. Put on one zero, their energies agreed within 0.13 meV per atom in nine of ten, but about one magnetic run in fifty ended in another state."}, "notes": ["A learned potential took the relaxation's first steps, and DFT finished it. No distortion of lower symmetry was looked for, except any that an order of spins or orbitals brings, so the crystal may be unstable against one.", "The values with spin–orbit coupling rest on a further run, with no atom moved and the spins started along c. All the others leave it out. With Pa to Cm we haven't tested the coupling's effect on the formation energy against measurement, and it can differ much between functionals and between programs.", "The hull is built from a list of measured and predicted phases of these elements, in the same method. Most of those were relaxed by a learned potential and then loosely by DFT, which in a few left the potential's cell as it was.", "In our tests the cohesive energies of 22 transition metals missed by 0.4 eV per atom on average, and a compound carries its elements' errors in proportion.", "In our tests the cohesive energies of Th to Cm missed by up to 1 eV per atom.", "A label such as Pa1 counts that element's sites, in the structure's order.", "The formation energy is relative to fcc Ag, fcc Ce, tetragonal Pa and O₂ molecules.", "Our list of phases has no other structure of this formula, so none was compared.", "Few compounds of Pa have been made, so a missing competing phase is likelier than usual.", "Protactinium has no stable isotope, so this crystal is radioactive.", "Its gap is called direct or indirect in the zone of the magnetic cell, which is twice as large as the crystal's primitive cell and folds its bands.", "r²SCAN can choose the wrong magnetic order, or give one to a crystal that really has none."], "caution": "Some of these results are doubtful; see the notes after them.", "values": {"formation_energy_eV_per_atom": -3.182, "energy_above_hull_meV_per_atom": 19, "cohesive_energy_eV_per_atom": 6.71, "band_gap_eV": 0.62, "gap_is_direct": false, "least_direct_gap_eV": 0.83, "density_g_per_cm3": 8.81, "volume_Å3_per_atom": 13.16, "magnetic_order": "antiferromagnetic", "kind_of_order_is_decided_in_this_method": true, "net_moment_μB_per_formula_unit": 0.0, "formation_energy_with_spin_orbit_eV_per_atom": -3.199, "band_gap_with_spin_orbit_eV": 0.62, "dimensions_of_bonding": 3, "is_polar": false, "nearest_neighbours_Å": {"Pa–O": 2.19, "Ag–O": 2.21, "Ce–O": 2.3}, "neighbours": {"Ag": "8 O (4 at 2.21 and 4 at 2.66 Å) [distorted AgO₈ cube]", "Ce": "8 O (4 at 2.30 and 4 at 2.42 Å) [distorted CeO₈ cube]", "Pa1": "8 O (4 at 2.19 and 4 at 2.42 Å) [PaO₈ cube]", "Pa2": "8 O (4 at 2.26 and 4 at 2.33 Å) [distorted PaO₈ cube]", "O1": "2 Pa at 2.19 and 2.26 Å, 1 Ce at 2.30 Å and 1 Ag at 2.66 Å", "O2": "1 Ag at 2.21 Å, 2 Pa at 2.33 and 2.42 Å and 1 Ce at 2.42 Å"}, "shortest_distances_of_other_pairs_Å": {"Ag–Pa": 3.74, "Ce–Pa": 3.74, "Ag–Ce": 3.82, "Pa–Pa": 3.82}, "lowest_mixture_of_other_formulas": [{"formula": "CePa2O7", "space_group": "R-3m", "share_of_atoms": 0.833, "formation_energy_eV_per_atom": -3.81, "structure_is_from": "Alexandria"}, {"formula": "AgO", "space_group": "P2_1/c", "share_of_atoms": 0.167, "formation_energy_eV_per_atom": -0.156, "structure_is_from": "the Materials Project"}], "energy_above_that_mixture_meV_per_atom": 19}, "structure": {"cell": {"a": 7.486, "b": 7.852, "c": 10.748}, "sites": [["Ag", "4a", 0, 0, 0], ["Ce", "4c", 0.25, 0.25, 0.25], ["Pa", "4b", 0, 0, 0.5], ["Pa", "4d", 0.25, 0.25, 0.75], ["O", "16k", 0.0029, 0.2129, 0.6321], ["O", "16k", 0.2328, 0.0065, 0.8737]], "relaxed_in": "r²SCAN", "before_relaxation": {"source": "a calculated one from the Alexandria database", "space_group": "I-4m2", "cell": {"a": 5.449, "c": 10.818}, "sites": [["Ag", "2a", 0, 0, 0], ["Ce", "2c", 0, 0.5, 0.25], ["Pa", "2b", 0, 0, 0.5], ["Pa", "2d", 0, 0.5, 0.75], ["O", "16j", 0.2328, 0.2421, 0.6285]]}}, "notes_on_the_results": {"notes": ["The crystal's relaxation began in space group I-4m2 with 12 atoms in the primitive cell, and didn't keep that symmetry.", "Through its 8 O, Ag shares edges with 4 Ce and 8 Pa. Through its 8 O, Ce shares edges with 4 Ag and 8 Pa. Through its 8 O, each Pa shares edges with 4 Ag, 4 Ce and 4 Pa.", "The starting structure's symmetry leaves electrons in a partly filled degenerate level, so strains that split it were tried too, and led to this state.", "Without a U, the gap in r²SCAN of a compound with moments on an open d shell can be several times too narrow."]}, "run_times": {"relaxation_and_ground_state": ["The learned potential PET-MAD, first guess at the structure, which DFT may not use (12 atoms): 12 s on 4 vCPUs (Intel Xeon).", "r²SCAN single point, 9 runs (12 atoms): from 17 s (200 k-points, light settings) to 2.1 min (245 k-points, spin-polarised) on 4 vCPUs (Intel Xeon), summing to 7.5 min.", "r²SCAN single point, 13 runs (spin-polarised): from 15 s (12 atoms, 8×8×8 k-mesh, light settings) to 12 min (48 atoms, 256 k-points) on 16 vCPUs (Intel Xeon), summing to 23 min.", "r²SCAN relaxation, 2 runs (12 atoms, 245 k-points, spin-polarised): 16 s (5 steps) and 60 s (10 steps) on 16 vCPUs (Intel Xeon).", "r²SCAN single point (24 atoms, 108 k-points, spin-polarised, light settings): 3.0 min on 16 vCPUs (Intel Xeon).", "r²SCAN single point with band energies, 3 runs (24 atoms, spin-polarised): from 55 s (40 k-points, bands at 14 k-points) to 4.0 min (126 k-points, bands at 235 k-points) on 16 vCPUs (Intel Xeon), summing to 6.2 min.", "r²SCAN+SOC single point with band energies (24 atoms, 40 k-points, bands at 14 k-points): 84 s on 16 vCPUs (Intel Xeon).", "Together these used 9.7 vCPU-hours."]}}